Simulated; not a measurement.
{"formula": "NiPd", "space_group": "Pmma", "property": "optical response and colour of a metal", "method": {"name": "r²SCAN", "program": "dft", "known_error": "In our tests on 21 metals, its reflectance near 633 nm missed the measured one by 4 percentage points in the median, but by 19 to 28 in copper, TiN and AuAl₂, and in an earlier test by 38 in VN."}, "notes": ["The spectrum is that of independent particles, without local fields or spin–orbit coupling. The free electrons' damping isn't calculated, but taken as 0.1 eV. The transitions between bands are smeared by 0.1 eV, and their lifetimes, which would smooth peaks and dips, are left out.", "A reflectance is a flat surface's at normal incidence, and the colour is that of its mirror reflection in daylight. They and ε are means over polarisations. The film is free-standing and has that mean ε, and the sunlight is AM1.5G. The sphere is far smaller than the wavelength, and a value for a range is a mean over photon energy.", "These are the figures of the magnetic order that is given, and can change much with that order. The plasma energy and colour can be far off if the moments are false.", "The lowest plasmon is taken as the first energy at which ε₁ rises through zero with an ε₂ under 2, or under 5 if that zero is sharp. The strongest peak of energy loss can lie far higher.", "The remaining notes are on the crystal's structure and ground state.", "r²SCAN can give a metal moments that are too large, or that the real one lacks, and can choose the wrong order."], "caution": "The crystal's structure or ground state is in some doubt; see the notes after the results.", "structure": {"cell": {"a": 4.338, "b": 2.697, "c": 4.453}, "sites": [["Ni", "2e", 0.25, 0, 0.1833], ["Pd", "2f", 0.25, 0.5, 0.6928]], "relaxed_in": "r²SCAN", "starting_structure": "a calculated one from the Open Quantum Materials Database"}, "values": {"unscreened_plasma_energy_of_free_electrons_eV": 5.81, "least_unscreened_plasma_energy_over_polarisations_eV": 5.6, "polarisation_of_plasmon_and_onset": "none, as they are those of the mean ε", "lowest_plasmon_eV": 7.83, "interband_onset_eV": null, "reflectance_percent": {"450 nm": 61, "550 nm": 63, "633 nm": 66, "650 nm": 67}, "permittivity_at_633_nm": {"ε1": -11, "ε2": 20}, "interband_ε2": {"0.5 eV": 89, "0.75 eV": 58, "1 eV": 39, "1.25 eV": 34, "1.5 eV": 28, "2 eV": 19, "3 eV": 12, "5 eV": 5.3}, "plasmonic_quality_−ε1/ε2_at_633_nm": 0.56, "colour_CIELAB": {"L*": 84, "a*": 1, "b*": 2, "C*": 3}, "sunlight_absorbed_by_an_opaque_piece_percent": 30, "daylight_through_a_10_nm_film_percent": 23, "width_of_hyperbolic_range_eV": 0.0, "absorption_of_a_small_sphere_in_water_um2_per_um3": {"400 to 700 nm": 16, "700 to 1350 nm": 3.8}, "mean_interband_ε2_from_800_to_2500_nm": 46}, "ground_state": {"method": "r²SCAN", "program": "dft", "energy_above_hull_meV_per_atom": 72, "magnetic_order": "ferromagnetic"}, "notes_on_the_results": {"notes": ["The free electrons' plasma energy is 5.81 eV (5.7 along a, 6.2 along b and 5.6 along c). With the transitions between bands, the lowest plasmon lies at 7.83 eV, where the mean ε₁ rises through zero and ε₂, with the free electrons' part, is 1.8. By axis, the lowest plasmons are: 7.68 eV along a, 7.89 eV along b and 7.93 eV along c.", "The mean ε₂ of the transitions between bands is already over 1 at 0.3 eV, the lowest energy that is looked at, so no onset is given. A clear window, in which it stays under 1 just above the plasmon, is looked for only where the plasmon lies under 5 eV.", "At 633 nm, depending on the polarisation, it reflects 61% along a, 70% along b and 67% along c, a contrast of 9 points.", "The absorption of a small sphere of it in water has no strong, clear peak between 0.5 and 5 eV, but rises to 95 μm² per μm³ by 5 eV. The sphere's plasmon needs ε₁ near −3.5 and a small ε₂.", "From 7.69 eV to 7.93 eV, ε₁ is negative for one polarisation and positive for another. But to count as hyperbolic it has to be larger in size than ε₂ in both, and no such range is 0.05 eV wide. Within that stretch it comes nearest at 7.80 eV, where ε is 0.20 + 1.8i along a, −0.17 + 1.8i along b and −0.21 + 1.9i along c.", "The remaining notes are on the crystal's structure and ground state.", "The search of magnetic orders also led to another form, with space group Pmma and 13.06 Å³ per atom, which is 12 meV per atom lower.", "Another structure of this formula, one from the Materials Project in space group R-3m, lies 22 meV per atom below the crystal."]}, "run_times": {"this_property": ["r²SCAN single point with independent-particle optics (4 atoms, 4,224 k-points, 2,112-point k-mesh for the optics, 77 bands, k·p interpolation between the k-points, spin-polarised): 86 s on 16 vCPUs (AMD EPYC)."]}}